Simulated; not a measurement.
{"formula": "Ag2Ta4O11", "space_group": "R-3c", "property": "point defect", "of": {"defect": "Cl on O's site", "site": ["O", "36f", 0.0347, 0.2768, 0.531]}, "method": {"name": "HSE06 supercell at one k-point, with the atoms held where r²SCAN left them after a search in PBEsol, and corrected for its size", "program": "VASP 6.6.1, with our DFT code for the band gap and the permittivities, and pydefect 0.10.1 for the correction"}, "notes": ["Charges from +1 to −1 were calculated, in a supercell of 102 atoms whose images lie 10.8 Å apart. There, at one mean-value k-point, away from Γ, VASP relaxed twelve defect structures with PBEsol, and then, with r²SCAN, the best at each charge that the defect held. A relaxation stops, often at its first step in the second functional, once it is predicted to gain under 4 meV more in the first or 8 meV in the second, and that gain is counted. One that runs out of steps may have up to 50 meV left. The size correction (after Kumagai and Oba) uses a static permittivity of 59 to 107 by axis. Of three sites it is on the one that is lowest at a charge of +1, by 1.58 and 2.59 eV in PBEsol. Its other charges were started only there, and on another site its levels may differ.", "Only the nearest neighbours are listed, so longer bonds may be left out.", "In such a compound of Ta, HSE06's gap may be too wide as well as too narrow, and the levels' depths err with it.", "The remaining notes are on the crystal's structure and ground state.", "r²SCAN puts Cu's and Ag's filled d levels too high, so such a compound's gap is typically 0.8 to 1.5 eV too narrow, and can close."], "caution": "Some of these results are doubtful; see the notes after them.", "structure": {"cell": {"a": 6.213, "c": 36.957}, "sites": [["Ag", "12c", 0, 0, 0.1707], ["Ta", "6b", 0, 0, 0], ["Ta", "18e", 0.3635, 0, 0.25], ["O", "12c", 0, 0, 0.0932], ["O", "18e", 0.752, 0, 0.25], ["O", "36f", 0.0347, 0.2768, 0.531]], "relaxed_in": "r²SCAN", "starting_structure": "a calculated one from the Materials Project"}, "values": {"host_band_gap_eV": 4.13, "stable_charges": [1, 0], "further_charges_may_be_stable": true, "transition_levels": [{"charges": "+1/0", "above_valence_band_eV": 4.07, "below_conduction_band_eV": 0.06}]}, "ground_state": {"method": "r²SCAN", "program": "our DFT code", "energy_above_hull_meV_per_atom": 0, "magnetic_order": "none"}, "notes_on_the_results": {"notes": ["VASP then ran HSE06 on two of the defect's structures and on the perfect cell, with the atoms held. Those are the states that were stable in r²SCAN or might become so, and the hybrid hasn't tested any other charge. The valence-band top is the perfect cell's highest level, moved by r²SCAN's step from its k-point to the true top, and the gap of 4.1 eV is HSE06's by our DFT code. These values leave out spin–orbit coupling, which narrows the ground state's gap by 0.04 eV.", "As the Fermi level rises through the gap, the defect's charge goes from +1 to 0. (+1/0) lies 4.07 eV above the valence-band top and 0.06 eV below the conduction-band bottom. No negative state was found to be stable in the gap (but no starting structure put a second electron into the first one's distortion).", "Counting from the valence-band top, the study from r²SCAN's energies, in the same gap, has (+1/0) at 4.04 eV. That study's energy at a charge of 0 isn't plain r²SCAN's, whose self-interaction tends to spread a carrier. The trapped electron's energy is taken from its orbital, as calculated in the same structure without that carrier. Not all of that study's levels are settled.", "At a charge of +1, it has 2 Ag at 2.55 Å, 2 Ta at 2.56 to 2.61 Å and 5 O at 2.81 to 3.08 Å, where O had 2 Ta at 1.98 Å, 2 Ag at 2.55 to 2.67 Å and 5 O at 2.70 to 3.05 Å, and lies 0.6 Å off the site. At a charge of 0, with one unpaired electron and 58% of the atoms' spin on one Ta, it has 2 Ag at 2.52 to 2.55 Å, 2 Ta at 2.54 to 2.61 Å and 4 O at 2.82 to 3.03 Å, where O had 2 Ta at 1.98 Å, 2 Ag at 2.55 to 2.67 Å and 4 O at 2.70 to 2.81 Å, and lies 0.7 Å off the site.", "At a charge of −1 the extra electrons spread widely from each of the search's usual starting structures that settled in PBEsol, whose conduction band lies too low. So four distorted starting structures were relaxed again at a k-point where that band lies 0.17 eV higher. None gave a settled structure with those electrons localised in the gap. A DX centre isn't ruled out."], "on_the_method": {"known_error": "Twenty donors' levels were 0.13 eV from measured ones on average, but the eight deeper than 0.1 eV were 0.3 off and the worst 1.2."}}, "run_times": {"this_property": ["Our DFT code, r²SCAN single point (34 atoms, 32 k-points): 22 s on 4 vCPUs (Intel Xeon Platinum 8259CL).", "Our DFT code, HSE06 single point with band energies (34 atoms, 32 k-points, bands at 2 k-points): 96 s on 16 vCPUs (AMD EPYC).", "Our DFT code, r²SCAN single point with band energies (34 atoms, 50 k-points, bands at 4 k-points): 31 s on 4 vCPUs (Intel Xeon Platinum 8124M).", "Our DFT code, r²SCAN DFPT Γ-point phonons, permittivity and Born charges with their ground state (34 atoms, 49 k-points, further k-points of its own for the field's response): 2.8 min on 16 vCPUs (AMD EPYC).", "pydefect, finite-size charge corrections, 16 runs: 2 to 3 s each on 4 vCPUs (AMD EPYC), summing to 34 s.", "Its runs, timed or not, include those on the perfect crystal, and the semilocal search for the defect's structures."]}}